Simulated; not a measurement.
{"film": "amorphous Ga–Zn oxide (Ga:Zn = 2:1)", "defect": "one or two trapped holes", "series": "Trapped holes in amorphous Ga–Zn oxide (Ga:Zn = 2:1), from site to site", "method": "Plane-wave PAW DFT in our DFT code, at the one k-point (¼, ¼, ¼) and at the film's own fixed lattice. r²SCAN found the structures, with the middle of a smooth cutoff at 330 eV in the searches and then at 540 eV. HSE06, DD-PBE0 and HISS are single points at those structures, at 510 eV. DD-PBE0 has 1/ε∞ = 0.313 of exact exchange, by the film's calculated ε∞, and HISS is a double range-separated hybrid. An even number of electrons was relaxed without spin, and then tested for a lower magnetic state in r²SCAN, but not in the hybrids. \"HSE06, relaxed\" is no single point, but has each structure converged again in HSE06. At each charge DFT relaxed starting structures about the site. Where a first round of those gave a form of the wanted sort, with an even number of electrons, a learned potential proposed more. The lowest form of that sort was taken, which needn't be the lowest in the cell. Where hops were searched, it then settled, step by step, into any lower minimum that it reaches with its charge kept, either over less than 0.2 eV or, if that minimum is no hop away, by a way no higher than its lowest hop. The film wasn't annealed about it. No atom comes or goes, and charge 0 is the perfect film. At +2 two O are bonded, as a peroxide. The first starts lay within about 3.5 Å of the chosen O, and were followed wherever they relaxed to. At +1 one hole is trapped, within 4.2 Å of the chosen O, and may lie on other atoms. A single hole counts as trapped if two atoms have at least 0.45 of its spin in r²SCAN, by Hirshfeld's moments. r²SCAN tends to spread a hole, and to distort the film too little about it. It may find none where a hybrid would, and the hybrids' single points may bind one too weakly. That, or a missed form, would make the correlation energy U too low. So a hole was also relaxed in HSE06 directly, with the metals pushed back from one O near the defect, and the spin set there. It began from r²SCAN's lowest minimum, or from the form with no hole, and r²SCAN's starts may include its result. In \"HSE06, relaxed\", levels and comparisons between sites take the lower of the two forms, unless that hole went over 4.2 Å away. Where it's over 0.1 eV the lower, those comparisons leave out the other methods' values that involve this charge, as a film's means always do. They leave out those values in every method where HSE06's hole didn't stay at the defect, and r²SCAN's lies over 0.2 eV above one that spread or went elsewhere. A formation energy has the Fermi level at the same method's conduction edge and has Kumagai and Oba's correction for a charge's images. A level (q/q′) is the Fermi level at which those charges' lowest forms tie. Unless they say otherwise, levels are counted from the same method's conduction edge in the perfect cell, with its atoms at rest, so a positive one is in the band. The valence edge is that cell's highest filled level, and a level under it means that the holes would rather be in the band. Two charges' forms may lie at different places, and what is calculated from both then includes the energy of that move. The edges are from a 2×2×2 mesh through Γ. Electrons that spread over more than a quarter of the atoms are the band's, and give no value. Atoms' charges and spins, lengths and harmonic wavenumbers are r²SCAN's, the last with all but the defect's own atoms held. A free energy adds the ideal gases, those atoms' modes and an O₂'s spin states, less the chosen O's three modes for each O of the film that those atoms include or replace, and no other change in the film's vibrations or edges. To see whether the glass itself had relaxed, each of r²SCAN's forms was undone and relaxed, which can miss a gain. A form one hop away wasn't, and may include one. It's the end of a hop that was recorded, and others may end lower. In, Ga and Zn count as bonded to O, F or N within 2.65, 2.35 and 2.5 Å, and to Cl within 0.35 more. Two anions are bonded within 2.1 Å, or 2.3 with Cl. A metal's count of O leaves out an added O₂. Its bond to O is broken or made if it passes that length by 0.15 Å on both sides. Coordinates are in Å from the middle of the defect's anions, or from the O that has most of a lone hole, as are a form's distances to the chosen site and to other forms. The film's change leaves out any atom that is added or taken out, with its bonds.", "film's_making": "The film is modelled by 8 cubic, periodic and stoichiometric cells of 168 atoms, with no surface and no hydrogen of their own. A learned potential cooled each from a melt, at 10 K/ps from 1,900 to 700 K, at no pressure. r²SCAN relaxed the cells to zero pressure, though a cube keeps a shear stress of about 1 GPa, and aged them: it put a vacancy (neutral, and +2) or a proton at each O, or a hydride beside each metal atom, relaxed, undid that and relaxed again, and kept any form that was over 0.04 eV lower with no O–O or metal–metal bond. A wider search can still find lower ones. A sputtered or ALD film isn't made so, and its structure may differ.", "known_errors": "At 30 sites of ten such defects in three compositions, r²SCAN's search was repeated with up to twice the starts and other random shakes. Of their 55 forms, 51 kept their energy within 0.05 eV. The other four differed by 0.3 to 0.5 eV (20 to 35% of r²SCAN's mean gap), two each way, so a search can miss a lower form. In cells four times as large, relaxed again in r²SCAN at the lower cutoff and with no new search, 55 formation energies moved by 0.13 eV, and 39 levels by 0.12 (root mean squares; both about 9% of that gap). Those of charged added O, of two holes and of two trapped electrons moved by up to 0.5. One lone hole spread further there. At the same structures, 16 r²SCAN levels differed in VASP by 0.04 eV, and 47 formation energies by 0.08 (root mean squares; 3 and 6% of that gap). From each method's conduction edge, 27 two-electron levels of added O, and of N, F or Cl in an O's place, lay on average 0.60 eV higher in r²SCAN than in the RPA with G₀W₀'s edge, and 0.42 higher in HSE06 (20 and 14% of G₀W₀'s gap). DD-PBE0's and HISS's differed from the RPA's by 2 and 4% of it (root mean squares).", "lab_check": "No energy or level of this defect in an amorphous film was compared with a measurement, so those and their trends with composition are unchecked. We found no sound measured energy of a peroxide of In, Ga or Zn. In crystals, the enthalpies of making Li₂O₂, SrO₂ and BaO₂ from their metals' oxides and O₂ were compared with measured ones, at 298 K and with r²SCAN's harmonic modes. HSE06's were too high by 0.29 eV for each added O (a root mean square; 49% of their size), which misses our bar of 0.2 eV, DD-PBE0's by 49%, HISS's by 41% and r²SCAN's by 27%. HSE06's changes between metals were off by 17% of the measured changes, within our bar of 50%. In crystalline β-Ga₂O₃ a spin resonance is put down to a hole that traps itself on one O, though that is disputed. r²SCAN's search found none there, which is a miss. HSE06's direct relaxation was added after that, and so doesn't count, but traps one, with its level 0.14 eV (3% of the gap) over the valence edge. HSE06's gap of amorphous InGaZnO₄ is 21% under measured ones, and DD-PBE0's and HISS's are 8 to 9% over.", "cell": {"atoms": "Ga48 Zn24 O96", "side_Å": 12.8, "film's_density_g/cm³": 5.08}, "site": "cell 4, site 87, an O that was chosen for having the largest share of its cell's highest filled level in r²SCAN", "that_O_in_the_perfect_film": {"its_metals_(and_how_many_O_each_has)": "Ga at 1.82 Å (4 O), Zn at 1.85 Å (4 O), Zn at 1.91 Å (4 O)", "Bader_charge_e": -1.31, "electron's_potential_energy_over_the_mean_at_O_eV": 0.92, "atoms_within_3.5_Å_of_it_xyz": "O 0.00 0.00 0.00; Ga 0.68 1.45 -0.85; Zn 1.28 -1.26 0.45; Zn -1.89 -0.24 0.13; O 0.65 0.76 -2.55; O -0.30 2.84 -0.15; O -2.32 0.44 -1.73; Ga -0.96 -0.16 -2.81; O 2.56 1.46 -0.71; O -2.55 1.19 1.19; O 2.64 -0.48 1.63; O -2.28 -2.08 0.69; O -0.02 -0.30 3.15; O 2.52 -1.62 -1.08; O 0.66 -2.95 1.16; O -0.68 -1.95 -2.58; Ga -1.85 2.81 0.82"}, "cell's_gap_eV": {"r²SCAN": 1.93, "HSE06": 3.16, "DD-PBE0": 4.5, "HISS": 4.12, "HSE06, relaxed": 3.23}, "calculated_static_permittivity_in_the_correction": 10.4, "charges": [{"charge": "+2", "starting_structures": "53, of which 3 shared their charge with a band, or had no bond to hold it", "it_is": "a peroxide ion", "bonds": ["O–O at 1.494 Å"], "its_anions": [{"atom": "O", "its_metals_(and_how_many_O_each_has)": "Ga at 1.89 Å (5 O), Zn at 2.02 Å (4 O), Zn at 2.39 Å (5 O)", "Bader_charge_e": -0.76}, {"atom": "O", "its_metals_(and_how_many_O_each_has)": "Zn at 2.04 Å (4 O), Zn at 2.07 Å (5 O)", "Bader_charge_e": -0.66}], "from_the_chosen_site_Å": 3.52, "film's_change": {"furthest_move": "O by 1.21 Å", "move_over_0.5_Å": "1 O, 2 Zn and 1 Ga", "bonds_broken": "1 Ga–O and 1 Zn–O", "bonds_made": "1 Ga–O and 1 Zn–O"}, "atoms_within_3.5_Å_xyz": "O 0.11 0.16 -0.72; O -0.11 -0.16 0.72; Zn -2.03 -0.57 0.06; Ga 0.83 1.86 -1.17; Zn 1.66 0.14 1.69; Zn 0.79 -1.30 -1.94; O 1.98 1.91 0.73; O -2.68 1.21 -0.44; O 2.61 -1.42 1.04; O -2.25 -1.73 -1.57; O -0.52 2.05 -2.60; O -2.45 -1.60 1.73; O 0.35 -3.12 -1.43; O 2.65 -0.97 -2.01; O 0.29 3.44 -0.45", "its_own_atoms'_wavenumbers_cm⁻¹": [873, 519, 431, 274, 253, 177], "formation_energy_eV": {"r²SCAN": 4.14, "HSE06": 4.7, "DD-PBE0": 5.93, "HISS": 5.83, "HSE06, relaxed": 4.75}, "of_which_the_images'_correction_in_r²SCAN_eV": 0.56}, {"charge": "+1", "starting_structures": "12, of which 12 trapped their charge on other atoms", "no_form_in_r²SCAN": "r²SCAN found none here.", "the_hole_as_it_relaxed_in_HSE06_directly,_with_that_method's_lengths_and_spins": {"atoms_with_at_least_0.1_of_the_hole's_spin": [{"atom": "O", "its_metals_(and_how_many_O_each_has)": "Zn at 1.92 Å (4 O), Zn at 2.04 Å (4 O), Ga at 2.20 Å (5 O)", "spin": 0.82}], "from_the_chosen_site_Å": 0.21, "from_the_other_charges'_forms_Å": {"+2": 3.6}, "film's_change": {"furthest_move": "Ga by 0.59 Å", "move_over_0.5_Å": "1 Ga", "bonds_made": "1 Ga–O"}, "formation_energy_eV": {"HSE06, relaxed": 2.73}}}], "levels_from_the_conduction_edge_eV": {"(+2/0)": {"r²SCAN": -2.07, "HSE06": -2.35, "DD-PBE0": -2.96, "HISS": -2.91, "HSE06, relaxed": -2.37}, "(+2/+1)": {"HSE06, relaxed": -2.02}, "(+1/0)": {"HSE06, relaxed": -2.73}}, "those_levels_over_the_valence_edge_eV": {"(+2/0)": {"r²SCAN": -0.13, "HSE06": 0.81, "DD-PBE0": 1.54, "HISS": 1.2, "HSE06, relaxed": 0.86}, "(+2/+1)": {"HSE06, relaxed": 1.22}, "(+1/0)": {"HSE06, relaxed": 0.5}}, "correlation_energy_U,_the_second_electron's_level_less_the_first's_eV": {"HSE06, relaxed": -0.71}, "notes": ["In r²SCAN the level (+2/0) is under the valence edge, so that charge's holes would rather be in the band."], "note_on_the_runs": "A run of rough relaxations has up to four, with the time of all and the steps of the longest.", "run_times": ["rough r²SCAN relaxations of a search, in our DFT code, 33 runs (168 atoms): 244 to 4,038 s each on 4 vCPUs (AMD EPYC, Intel Xeon).", "relaxations with a learned potential, and not DFT (168 atoms): 7 s on one shared H100.", "r²SCAN relaxation and single point, in our DFT code (168 atoms): 232 s on 8 vCPUs (AMD EPYC).", "single points in HSE06, DD-PBE0, HISS, with the search for lower states, in our DFT code (168 atoms): 49 s on one H100.", "HSE06 relaxation and single point, in our DFT code, 2 runs (168 atoms): 21 to 50 s each on one H100.", "r²SCAN force constants by finite differences, in our DFT code, 2 runs (168 atoms): 368 to 370 s each on 8 vCPUs (AMD EPYC, Intel Xeon).", "r²SCAN relaxation and single point, in our DFT code (168 atoms): 10 s on one H200.", "rough r²SCAN relaxations of a search, in our DFT code (168 atoms): 7 s on one H200.", "single points in HSE06, DD-PBE0, HISS, with the search for lower states, in our DFT code (168 atoms): 38 s on one H200.", "HSE06 relaxation and single point, in our DFT code (168 atoms): 18 s on one H200.", "single points in r²SCAN, HSE06, DD-PBE0, HISS, with the search for lower states, in our DFT code (168 atoms): 110 s on one H200.", "single points in HSE06, with the search for lower states, in our DFT code (168 atoms): 33 s on one H200."]}